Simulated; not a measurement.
{"formula": "MgIrSn", "space_group": "F-43m", "property": "Mössbauer parameters", "of": {"nucleus": "119Sn"}, "method": {"name": "r²SCAN", "program": "dft", "known_error": "In our tests its isomer shifts missed 27 measured ones by 0.12 mm/s on average, and its splittings were typically a quarter off, and too large for tin(II)."}, "notes": ["The parameters are for atoms at rest. Velocities are for the γ ray of 23.87 keV.", "The isomer shift is against CaSnO₃ or SnO₂, from the density at the nucleus by a straight line that is fitted to the measured shifts of 27 sites. How well it ranks similar crystals hasn't been tested.", "The values leave out spin–orbit coupling."], "values": {"sites": {"Sn": {"isomer_shift_mm_per_s": 1.62, "quadrupole_splitting_mm_per_s": 0}}}, "structure": {"cell": {"a": 6.236}, "sites": [["Mg", "4a", 0, 0, 0], ["Ir", "4c", 0.25, 0.25, 0.25], ["Sn", "4b", 0.5, 0.5, 0.5]], "relaxed_in": "r²SCAN", "starting_structure": "a calculated one from the Open Quantum Materials Database"}, "ground_state": {"method": "r²SCAN", "program": "dft", "energy_above_hull_meV_per_atom": 11, "magnetic_order": "none"}, "notes_on_the_results": {"notes": ["By Löwdin's projections, Sn's valence shell holds 1.56 s and 2.97 p electrons. These counts move charge from anions to cations, so they compare only between sites with like neighbours, and to about 0.03 electron. In a few test crystals an s electron was worth about +3.6 mm/s of shift, and a p electron −0.4."]}, "run_times": {"this_property": ["r²SCAN single point with electric field gradients, 2 runs (3 atoms): 12 s (19×19×19 k-mesh) and 23 s (25×25×25 k-mesh) on 4 vCPUs (AMD EPYC).", "r²SCAN single point (3 atoms, 15×15×15 k-mesh): 9 s on 4 vCPUs (AMD EPYC).", "Together these used 2.9 vCPU-minutes."]}}